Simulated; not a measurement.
{"formula": "TiP2", "space_group": "P4/nmm", "property": "Bader charges", "method": {"name": "r²SCAN, with Bader's analysis of the density", "program": "our DFT code", "known_error": "In our tests on over 100 crystals, our DFT code's and VASP's mean charges of an element differed by 0.01 e in the median, and by about 0.3 e at most, in perchlorates, where our DFT code's match a calculation with all the electrons."}, "notes": ["Sites are numbered by element in the order of the structure's list, and are given only where an element's atoms differ by 0.05 e or more.", "A Bader charge is not an oxidation state: in a salt it's usually smaller, and in an alloy it also counts how the atoms share the space.", "Our own script averages the atoms' charges, and gives any maximum of the density on a bond between two like atoms of a non-metal or metalloid to those atoms.", "Electrons between the atoms, as in an electride, count as an atom's unless the density has a maximum there."], "caution": "The crystal's structure or ground state is in some doubt; see the notes after the results.", "values": {"mean_charges_e": {"Ti": 1.51, "P": -0.76}, "charges_of_unlike_sites_e": {"P1": -0.57, "P2": -0.95}, "mean_basin_volumes_Å3": {"Ti": 9.1, "P": 16.9}}, "structure": {"origin_choice": 2, "cell": {"a": 3.379, "c": 7.501}, "sites": [["Ti", "2c", 0.25, 0.25, 0.2614], ["P", "2a", 0.75, 0.25, 0], ["P", "2c", 0.25, 0.25, 0.6033]], "relaxed_in": "r²SCAN", "starting_structure": "a calculated one from the Alexandria database"}, "ground_state": {"method": "r²SCAN", "program": "our DFT code", "energy_above_hull_meV_per_atom": 46, "magnetic_order": "none"}, "notes_on_the_results": {"notes": ["The remaining notes are on the crystal's structure and ground state.", "The crystal lies 46 meV per atom above another structure of this formula, one from the Materials Project in space group Pnma."]}, "run_times": {"this_property": ["Our DFT code, r²SCAN single point with Bader charges (6 atoms, 1,024 k-points): 9 s on 4 vCPUs (Intel Xeon)."]}}